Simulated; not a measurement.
{"title": "Selective deposition: binding and first reactions of CF₃C₂H₄SH [3,3,3-trifluoropropanethiol] on bare Mo(110)", "notation": "A star marks what is bound to the surface.", "series": [{"series": "Selective deposition: CF₃C₂H₄SH [3,3,3-trifluoropropanethiol] on each surface", "what_changes": "the surface"}, {"series": "Selective deposition: each inhibitor on bare Mo(110)", "what_changes": "the inhibitor"}], "method": {"slab": "The slab was cut from the bulk crystal, with 4 atomic layers. The lowest 2 are held at the bulk's places. For this record DFT relaxed all but the 32 held atoms of the slab's 64 (Mo₆₄), in a periodic cell of 10.89 by 10.89 Å at 109° (1.12 nm²) that is 27.5 Å high.", "dft": "Plane-wave PAW DFT, with a cutoff of 570 eV (around which the plane waves fade out), a 3×3 mesh of k-points centred on Γ, Gaussian smearing of 0.2 eV and a dipole correction. Each gas is one molecule in a box, at the same cutoff. Structures were converged on r²SCAN+rVV10's own forces, to 0.03 eV/Å unless a doubt says otherwise, by our optimiser, in which a learned potential only chooses the next point. Each energy is then a single point with a search for lower electronic states, magnetic ones included. The values in optB88-vdW, rev-vdW-DF2 and RPBE are such single points on r²SCAN+rVV10's structures, and not those methods' own minima or saddles. RPBE has no dispersion term, so can put a state that dispersion binds, as it does a large adsorbed molecule, far too high.", "search_for_poses": "Poses of the whole molecule were proposed by the learned potential PET-MAD-S 1.6.0 and another learned potential, from 240 starts and by brief heating. DFT relaxed 6 of the lowest. The bound state is the lowest that stayed whole, of those and of the reactions' own starts, and a lower one may exist.", "search_for_reactions": "The sorts of reaction were chosen by rule, from the molecule's groups and the face's sites. Each was searched with the potential PET-MAD (PET-MAD-S 1.6, learned from r²SCAN without spin), with D3(BJ) added, from many docked starts at a few sites of each kind and from the lowest poses, by climbing from half-made bonds and by driving them. DFT followed the likeliest paths of the likeliest sorts, going by their tops and by how firmly their products are held. A product is its own path's, and a lower one may lie at another site. A saddle has a negative curvature in DFT, and was followed down on both sides. No barrier was searched for between the gas, the bound state and a path's own start. A lower path, or another reaction altogether, may exist.", "warnings": "The optimiser's points go through the program's interface for dynamics, which can warn of a trajectory's energy whenever the search jumps to an unrelated structure. A real change of electronic state at a given structure shows against its single point, and is then listed as a doubt.", "states": "All of these are r²SCAN+rVV10's, unless a key names another method. An atom's number is its place in the cell, and a bonded neighbour is any atom within about 1.3 times the sum of the covalent radii, which at a saddle can be a mere contact. Energies count from the surface before the step, with any arriving gas far away. An imaginary wavenumber is from DFT's curvature along a direction that the optimiser's model gave, so its size is a lower limit. Where a molecule has no bound empty level, its LUMO is a state of its box. A d band's centre is taken from 10 eV below the Fermi level to 5 eV above. The dipole is the whole cell's, and is positive where its positive end is on top. Lists of vibrations hold the other atoms still, and so can give a smaller imaginary one. Positions are those of the molecule and the atoms that hold it, with the vacuum along +z."}, "known_errors": ["This method's transition states missed our check against measurements: r²SCAN+rVV10 put 18 of 19, mostly of small molecules on silicon and metals, lower against the gas than experiments do, and was off by 0.38 eV on average (76% of their mean size, or 3.7 decades in a rate at 250 °C), and rev-vdW-DF2 by 0.30 eV (59%). A second check judged r²SCAN+rVV10's mean errors by pass marks that we fixed beforehand. Its measurements are mostly of small molecules, and its desorptions mostly of weakly bound ones, near 200 K. The 55 free-energy barriers to desorption from metals were 22% off, mostly too high, which passes, but is no better than guessing one value for all (rev-vdW-DF2 was 30% off, mostly too low, and misses). Without Au and Ag r²SCAN+rVV10's error is 32%, which would miss. The 31 on bare oxides and graphite were 18% off, which passes (rev-vdW-DF2 was 29% off, and misses). The 20 prefactors of desorption were 1.5 decades off, mostly too high, which only just passes, but is no better than guessing one value for all. The 16 free-energy barriers to a first reaction on metals were 26% off, mostly too low, which misses (rev-vdW-DF2 was 26% off, mostly too low, and misses). The 14 free-energy barriers to a layer's decomposition on metals were 51% off, mostly too high, which misses, and is no better than guessing one value for all (rev-vdW-DF2 was 50% off, and misses). The worst was four times too high, in a perfect layer that left its fragments no free site, and 3 more layers gave no value. The 10 chances that a precursor reacts at a collision were 4.2 decades off, too high in 8, which misses, and is no better than guessing one value for all (rev-vdW-DF2 was 4.0 decades off, too high in 8, and misses). About half of those references are our estimates from the dose that saturates a face, whereas the calculation is for its best site. The 12 chances that H₂ or CH₄ reacts at a collision with a metal were 1.6 decades off, too high in 12, which passes (rev-vdW-DF2 was 1.0 decades off, too high in 10, and passes). The 43 full layers' densities were 27% off, which misses. On metals the outcome was right for 42 of 43 molecules that react on heating, and 18 of 27 that leave whole, which misses. Another 5 of its slowest cases hadn't ended. No rate was checked for a precursor of Mo, Ru or Hf, on a native oxide, or for any precursor on a layer.", "In r²SCAN+rVV10, 39 bound states moved by 0.02 eV on average (1% of the binding), and by 0.2 eV at most. The tops of 34 fastest reactions moved by 0.11 eV (11% of the barrier): four were lower by 0.1 to 0.5 eV, and three were higher, the worst by 0.8 and 1.2 eV. Once a slower reaction's top fell by 0.5 eV, which made it the fastest. Both searches share their potentials and their rules for sites, so they can miss the same path.", "Outside the rates, energies are electronic ones, extrapolated to no smearing, with no zero-point, thermal or entropy terms and no spin–orbit coupling. They hold for this slab and coverage, and the slab's size wasn't varied for this case.", "The face is one ideal slab, without steps, defects or impurities other than any that its description names, and it carries one such molecule in each cell.", "These are calculated steps on ideal slabs, and no forecast of whether or where a film grows, even where the methods agree. A rule that we built on such steps called 22 of 50 published cases of selective deposition rightly (44%), where always saying “no selectivity” gets 25."], "binding": {"value": {"quantity": "adsorption energy, which is negative where it binds. With its sign turned it's the barrier to desorption, if none lies in the way of adsorption", "eV": {"r²SCAN+rVV10": -1.91, "optB88-vdW": -1.69, "rev-vdW-DF2": -1.71, "RPBE": -0.75}, "agreement": "The slab's 3 methods with dispersion agree on the sign, and span 0.22 eV, or 12% of r²SCAN+rVV10's value. RPBE, without dispersion, has the same sign as r²SCAN+rVV10."}, "relaxed_poses_above_the_lowest_in_r²SCAN+rVV10_eV": "0.00 (it reacted), 0.17 (it reacted), 1.72, 1.73, 1.73, 1.74. These are the relaxations' own energies, before any search for a lower magnetic state.", "held_by": "2 bonds between its S and the face's Mo", "shortest_distances_Å": {"its S to the face's Mo": 2.43}, "states": {"the surface alone": {"bonded_neighbours_Å": {"Mo49": "10 Mo at 2.65 to 3.15", "Mo50": "10 Mo at 2.65 to 3.15"}, "bader_charges_e": {"Mo49": -0.07, "Mo50": -0.07}, "work_function_eV": 4.74, "d_band_centres_from_the_fermi_level_eV": {"Mo49": -0.34, "Mo50": -0.34}, "dipole_e_Å": 0.08}, "the free molecule": {"bonded_neighbours_Å": {"S71": "H76 1.34, C70 1.82"}, "bader_charges_e": {"S71": 0.03}, "homo_lumo_gap_eV": {"r²SCAN+rVV10": 5.52}}, "the bound molecule": {"bonded_neighbours_Å": {"Mo49": "S71 2.44, 10 Mo at 2.68 to 3.16", "Mo50": "S71 2.43, 10 Mo at 2.68 to 3.16", "S71": "H76 1.36, C70 1.85, Mo50 2.43, Mo49 2.44"}, "bader_charges_e": {"Mo49": 0.12, "Mo50": 0.13, "S71": -0.25, "sum over the atoms from the gas": -0.24}, "work_function_eV": 4.3, "dipole_e_Å": 0.34}}, "vibrations": {"method": "r²SCAN+rVV10, harmonic, with imaginary wavenumbers written as negative", "moving_atoms": "C3H5F3S", "zero_point_energy_less_the_reactants_eV": 0.03, "wavenumbers_per_cm": [3095, 3077, 3010, 2991, 2471, 1438, 1423, 1389, 1309, 1258, 1232, 1199, 1135, 1079, 1040, 981, 902, 841, 768, 618, 601, 559, 545, 529, 449, 370, 309, 263, 234, 200, 117, 73, 68, 27, 18, 15]}, "positions_Å": "Mo49 3.68 5.11 12.66; Mo50 2.67 7.73 12.65; F65 2.97 8.68 16.74; C66 1.90 8.13 17.35; F67 2.37 7.46 18.42; F68 1.14 9.13 17.80; C69 1.12 7.23 16.43; C70 1.90 6.02 15.93; S71 3.17 6.42 14.64; H72 0.77 7.83 15.58; H73 0.25 6.88 16.98; H74 1.23 5.33 15.42; H75 2.42 5.49 16.73; H76 4.15 6.78 15.51"}, "reactions": [{"sort": "scission of its S–H bond", "equation": "CF₃C₂H₄SH → C₃H₄F₃S* + H*, by S–H scission", "reacting_bonds": {"where_the_path's_search_began": "with the molecule's H brought to a Mo atom bonded to ten Mo, and its S to a Mo atom bonded to ten Mo", "bonds_to_break": ["S71–H76"], "pairs_that_the_search_drew_together": ["H76–Mo52", "S71–Mo64"]}, "outcome": "One saddle was found on the path.", "values": [{"quantity": "barrier, from the bound molecule to the highest saddle", "eV": {"r²SCAN+rVV10": 0.18, "optB88-vdW": 0.22, "rev-vdW-DF2": 0.18, "RPBE": 0.14}, "agreement": "The slab's 3 methods with dispersion span 0.04 eV, or 22% of r²SCAN+rVV10's value."}, {"quantity": "energy of the highest saddle, from the reactants apart", "eV": {"r²SCAN+rVV10": -1.73, "optB88-vdW": -1.47, "rev-vdW-DF2": -1.53, "RPBE": -0.6}, "agreement": "The slab's 3 methods with dispersion agree on the sign, and span 0.26 eV, or 15% of r²SCAN+rVV10's value. RPBE, without dispersion, has the same sign as r²SCAN+rVV10."}, {"quantity": "reaction energy with all the products on the surface, from the reactants apart", "eV": {"r²SCAN+rVV10": -3.59, "optB88-vdW": -3.21, "rev-vdW-DF2": -3.26, "RPBE": -2.35}, "agreement": "The slab's 3 methods with dispersion agree on the sign, and span 0.38 eV, or 11% of r²SCAN+rVV10's value. RPBE, without dispersion, has the same sign as r²SCAN+rVV10."}], "notes": ["In the potential, 12 of the 19 paths that were found reached the product with no saddle."], "states": [{"state": "the path's start", "is": "a minimum", "energy_eV": -1.85, "lengths_Å": {"S71–H76": 1.36, "H76–Mo52": 3.82, "S71–Mo64": 2.42}, "bonded_neighbours_Å": {"Mo52": "10 Mo at 2.65 to 3.15", "Mo64": "S71 2.42, 10 Mo at 2.68 to 3.16", "S71": "H76 1.36, C70 1.87, Mo64 2.42, Mo61 2.44", "H76": "S71 1.36"}, "bader_charges_e": {"Mo52": -0.06, "Mo64": 0.12, "S71": -0.27, "H76": -0.01, "sum over the atoms from the gas": -0.3}, "work_function_eV": 4.3, "dipole_e_Å": 0.34, "other_bonds_since_the_reactants": "Mo61–S71 formed"}, {"state": "the saddle", "is": "a saddle", "energy_eV": -1.73, "lengths_Å": {"S71–H76": 1.42, "H76–Mo52": 3.37, "S71–Mo64": 2.4}, "imaginary_wavenumber_per_cm": 45, "bonded_neighbours_Å": {"Mo52": "10 Mo at 2.64 to 3.14", "Mo64": "S71 2.40, 10 Mo at 2.68 to 3.16", "S71": "H76 1.42, C70 1.86, Mo61 2.40, Mo64 2.40, Mo49 2.75", "H76": "S71 1.42"}, "bader_charges_e": {"Mo52": -0.03, "Mo64": 0.12, "S71": -0.36, "H76": -0.05, "sum over the atoms from the gas": -0.36}, "work_function_eV": 4.53, "dipole_e_Å": 0.19, "other_bonds_since_the_reactants": "Mo49–S71 and Mo61–S71 formed"}, {"state": "the path's end", "is": "a minimum", "energy_eV": -3.59, "lengths_Å": {"S71–H76": 3.48, "H76–Mo52": 3.71, "S71–Mo64": 2.41}, "bonded_neighbours_Å": {"Mo52": "10 Mo at 2.65 to 3.16", "Mo64": "S71 2.41, 10 Mo at 2.68 to 3.18", "S71": "C70 1.84, Mo64 2.41, Mo49 2.42, Mo61 2.44", "H76": "Mo53 1.93, Mo49 1.99, Mo54 2.04"}, "bader_charges_e": {"Mo52": 0.01, "Mo64": 0.14, "S71": -0.68, "H76": -0.49, "sum over the atoms from the gas": -1.1}, "work_function_eV": 4.75, "dipole_e_Å": 0.05, "other_bonds_since_the_reactants": "Mo49–S71, Mo49–H76, Mo53–H76, Mo54–H76 and Mo61–S71 formed"}], "vibrations_at_its_top": {"method": "r²SCAN+rVV10, harmonic, with imaginary wavenumbers written as negative", "moving_atoms": "C3H5F3S", "zero_point_energy_less_the_reactants_eV": -0.01, "wavenumbers_per_cm": [3129, 3063, 3055, 3010, 1896, 1462, 1452, 1366, 1318, 1259, 1212, 1205, 1134, 1080, 1059, 934, 886, 827, 766, 688, 607, 545, 535, 529, 386, 361, 302, 262, 232, 129, 127, 73, 47, 21, 11, -31]}, "positions_Å": {"the saddle": "Mo49 3.65 5.13 12.59; Mo52 4.60 2.53 12.58; Mo61 0.84 5.20 12.64; Mo64 1.86 2.55 12.63; F65 -0.64 4.56 18.29; C66 -0.55 3.35 17.69; F67 0.26 2.59 18.47; F68 -1.77 2.80 17.72; C69 -0.03 3.46 16.28; C70 1.34 4.08 16.24; S71 1.93 4.10 14.47; H72 -0.75 4.05 15.71; H73 -0.01 2.45 15.86; H74 2.08 3.50 16.80; H75 1.34 5.12 16.57; H76 3.20 4.63 14.81", "the path's end": "Mo49 3.64 5.15 12.66; Mo52 4.60 2.52 12.61; Mo53 6.38 5.12 12.60; Mo54 5.43 7.71 12.60; Mo61 0.84 5.18 12.65; Mo64 1.83 2.54 12.61; F65 0.23 5.02 18.42; C66 0.19 3.76 17.93; F67 1.07 3.03 18.65; F68 -1.03 3.27 18.17; C69 0.51 3.72 16.46; C70 1.89 4.28 16.17; S71 2.24 4.15 14.36; H72 -0.26 4.30 15.93; H73 0.43 2.68 16.13; H74 2.68 3.72 16.67; H75 1.97 5.34 16.42; H76 5.09 6.04 13.70"}}, {"sort": "scission of one of its C–H bonds", "equation": "CF₃C₂H₄SH → C₃H₄F₃S* + H*, by C–H scission", "reacting_bonds": {"where_the_path's_search_began": "at a C bonded to two C and two H, with the molecule's H brought to a Mo atom bonded to ten Mo, and its C to a Mo atom bonded to ten Mo", "bonds_to_break": ["C69–H72"], "pairs_that_the_search_drew_together": ["H72–Mo52", "C69–Mo64"]}, "outcome": "One saddle was found on the path. The product has a lower form, which a learned potential found and DFT relaxed, and the way to it wasn't calculated. The reaction energy is that form's.", "values": [{"quantity": "barrier, from the bound molecule to the highest saddle", "eV": {"r²SCAN+rVV10": 0.59, "optB88-vdW": 0.71, "rev-vdW-DF2": 0.65, "RPBE": 1.11}, "agreement": "The slab's 3 methods with dispersion span 0.12 eV, or 20% of r²SCAN+rVV10's value."}, {"quantity": "energy of the highest saddle, from the reactants apart", "eV": {"r²SCAN+rVV10": -1.32, "optB88-vdW": -0.98, "rev-vdW-DF2": -1.06, "RPBE": 0.37}, "agreement": "The slab's 3 methods with dispersion agree on the sign, and span 0.34 eV, or 26% of r²SCAN+rVV10's value. RPBE, without dispersion, has the opposite sign to r²SCAN+rVV10."}, {"quantity": "reaction energy with all the products on the surface, from the reactants apart", "eV": {"r²SCAN+rVV10": -2.4, "optB88-vdW": -1.96, "rev-vdW-DF2": -2.03, "RPBE": -0.44}, "agreement": "The slab's 3 methods with dispersion agree on the sign, and span 0.44 eV, or 18% of r²SCAN+rVV10's value. RPBE, without dispersion, has the same sign as r²SCAN+rVV10."}], "states": [{"state": "the saddle", "is": "a saddle", "energy_eV": -1.32, "lengths_Å": {"C69–H72": 1.51, "H72–Mo52": 3.11, "C69–Mo64": 2.51}, "imaginary_wavenumber_per_cm": 1048, "bonded_neighbours_Å": {"Mo52": "F67 2.56, 10 Mo at 2.67 to 3.17", "Mo64": "H72 1.85, C69 2.51, 10 Mo at 2.69 to 3.17", "C69": "H73 1.09, C66 1.49, C70 1.50, Mo64 2.51", "H72": "Mo64 1.85, Mo63 2.13"}, "bader_charges_e": {"Mo52": 0.07, "Mo64": 0.2, "C69": -0.14, "H72": -0.17, "sum over the atoms from the gas": -0.75}, "work_function_eV": 4.04, "dipole_e_Å": 0.49, "other_bonds_since_the_reactants": "Mo52–F67, Mo59–S71, Mo60–S71 and Mo63–H72 formed"}, {"state": "the settled product", "bonded_neighbours_Å": {"Mo52": "H72 2.03, 10 Mo at 2.63 to 3.14", "Mo64": "H72 1.91, C69 2.33, 10 Mo at 2.65 to 3.19", "C69": "H73 1.12, C66 1.50, C70 1.54, Mo64 2.33", "H72": "Mo64 1.91, Mo63 1.99, Mo52 2.03"}, "bader_charges_e": {"Mo52": 0.1, "Mo64": 0.4, "C69": -0.25, "H72": -0.47}, "work_function_eV": 4.14, "dipole_e_Å": 0.43}]}], "other_sorts_that_were_searched": [{"sort": "scission of its C–S bond", "equation": "CF₃C₂H₄SH → SH* + C₃H₄F₃*", "outcome": "The potential ranked it behind those above, so DFT didn't follow it."}], "rates": {"about": "Rates are by transition-state theory, from each named method's energies on r²SCAN+rVV10's structures, with a value for each temperature. The spread is the range of the methods' logarithms. rev-vdW-DF2 and optB88-vdW are close kin, so their agreement shows little. Gases are ideal, with their translation, rigid rotation, symmetry number and spin. Calculated vibrations are r²SCAN+rVV10's harmonic ones, of the whole molecule and of the surface's light atoms that it engages. A small imaginary one counts as real, and any under 50 cm⁻¹ is raised to that. Estimated vibrations come from a rule of ours, which turns a gas's rigid motions into soft vibrations and is fitted to calculated ones, so their prefactors are only typical ones. On 919 calculated states, most of them outside that fit, it misses the free energy's thermal part by 12% on average (about 13-fold in a rate at 280 °C), and by far more with bulky ligands, so it's shifted to match a like calculated state where there is one. Every site is taken to cover 0.2 nm², to match the calculated one, to ignore its neighbours and to trap each molecule that strikes it while it's empty. Desorption follows from that by detailed balance. “At once” marks a constant over kT/h, about 10¹³ s⁻¹, where this theory fails and no spread is given. A reaction's rate is how fast an unreacted site is converted for good, if that were its only reaction. A product can fall back until its by-product leaves, or until a further step uses it up, which is assumed to take a second. Only the time that a site spends unreacted is counted, so a rate can exceed that step's. An H atom that splits off an arriving molecule on a metal is assumed not to return. The rate includes the wait for a molecule, so it can't exceed the collisions, and methods that all reach that limit may still differ on the barrier. Tunnelling, other conformers and a weakly bound molecule's free gliding are left out, so the spread isn't the whole error. These are single steps on an ideal face, and not rates of growth.", "celsius": [150, 250, 350, 450], "gas_pressure_Pa": 10, "log10_collisions_with_a_site_per_second": [4.4, 4.3, 4.3, 4.2], "the_whole_molecule": {"vibrations": "calculated", "entropy_of_adsorption_J_per_mol_K_at_250_C_and_1_bar": -200, "desorption": {"log10_prefactor_per_second_at_250_C": 18.5, "arrhenius_activation_energy_eV_at_250_C": {"r²SCAN+rVV10": 1.82, "rev-vdW-DF2": 1.62, "optB88-vdW": 1.61}, "log10_rate_constant_per_second": {"r²SCAN+rVV10": [-3.2, 1.0, 3.8, 5.8], "rev-vdW-DF2": [-0.8, 2.9, 5.4, 7.2], "optB88-vdW": [-0.6, 3.0, 5.5, 7.3], "spread": [2.6, 2.0, 1.7, 1.5]}}, "log10_share_of_sites_taken_if_it_did_not_react": {"r²SCAN+rVV10": [0.0, 0.0, -0.1, -1.6], "rev-vdW-DF2": [0.0, 0.0, -1.1, -2.9], "optB88-vdW": [0.0, 0.0, -1.3, -3.0], "spread": [0.0, 0.0, 1.2, 1.4]}}, "reactions": [{"equation": "CF₃C₂H₄SH → C₃H₄F₃S* + H*, by S–H scission", "vibrations": "calculated", "over_its_transition_state_from_the_bound_molecule": {"log10_prefactor_per_second_at_250_C": 12.5, "arrhenius_activation_energy_eV_at_250_C": {"r²SCAN+rVV10": 0.15, "rev-vdW-DF2": 0.15, "optB88-vdW": 0.19}, "log10_rate_constant_per_second": {"r²SCAN+rVV10": [10.8, 11.1, 11.4, 11.5], "rev-vdW-DF2": [10.7, 11.1, 11.3, 11.5], "optB88-vdW": [10.3, 10.7, 11.0, 11.2], "spread": [0.5, 0.4, 0.4, 0.3]}}, "log10_reverse_rate_constant_per_second": {"r²SCAN+rVV10": [-9.9, -5.6, -2.7, -0.6], "rev-vdW-DF2": [-8.5, -4.4, -1.7, 0.3], "optB88-vdW": [-8.5, -4.4, -1.7, 0.3], "spread": [1.4, 1.2, 1.0, 0.9]}, "log10_chance_that_a_colliding_molecule_reacts_before_it_leaves": {"r²SCAN+rVV10": [0.0, 0.0, 0.0, 0.0], "rev-vdW-DF2": [0.0, 0.0, 0.0, 0.0], "optB88-vdW": [0.0, 0.0, 0.0, 0.0], "spread": [0.0, 0.0, 0.0, 0.0]}, "log10_rate_per_site_per_second_if_it_were_the_only_reaction": {"r²SCAN+rVV10": [4.4, 4.3, 4.3, 4.2], "rev-vdW-DF2": [4.4, 4.3, 4.3, 4.2], "optB88-vdW": [4.4, 4.3, 4.3, 4.2], "spread": [0.0, 0.0, 0.0, 0.0]}}, {"equation": "CF₃C₂H₄SH → C₃H₄F₃S* + H*, by C–H scission", "note": "By r²SCAN+rVV10 at 450 °C its H could return within a second, so its rate holds only if that H is carried off.", "vibrations": "calculated and estimated", "over_its_transition_state_from_the_bound_molecule": {"log10_prefactor_per_second_at_250_C": 12.5, "log10_rate_constant_per_second": {"r²SCAN+rVV10": [6.5, 7.7, 8.4, 9.0], "rev-vdW-DF2": [5.8, 7.1, 8.0, 8.6], "optB88-vdW": [5.1, 6.5, 7.5, 8.2], "spread": [1.4, 1.2, 0.9, 0.8]}}, "log10_rate_per_site_per_second_if_it_were_the_only_reaction": {"r²SCAN+rVV10": [4.3, 4.3, 4.3, 4.2], "rev-vdW-DF2": [4.3, 4.3, 4.3, 4.2], "optB88-vdW": [4.3, 4.3, 4.3, 4.2], "spread": [0.0, 0.0, 0.0, 0.0]}}]}, "run_times": ["placing of the adsorbate's starts, by geometry alone: 3 s on 4 vCPUs (AMD EPYC).", "relaxations with a learned potential, and not DFT, 2 runs (76 atoms): 5 to 39 s each on one shared H100.", "anneals by molecular dynamics, and relaxations with a learned potential, and not DFT, 3 runs (76 atoms): 16 to 45 s each on one shared H100.", "search for poses with the learned potential PET-MAD-S 1.6.0 and D3 (76 atoms): 715 s on 16 vCPUs (AMD EPYC).", "r²SCAN+rVV10 relaxation, with the learned potential PET-MAD choosing the steps, 8 runs (64 to 76 atoms): 138 to 950 s each on 16 vCPUs (AMD EPYC, Intel Xeon).", "r²SCAN+rVV10 single point, with a search for lower electronic states, 9 runs (64 to 76 atoms): 754 to 2,590 s each on 16 vCPUs (AMD EPYC, Intel Xeon).", "r²SCAN+rVV10 relaxation of a molecule in the DFT code, with the learned potential PET-MAD choosing the steps (12 atoms): 29 s on 8 vCPUs (AMD EPYC).", "r²SCAN+rVV10 single point of a molecule in the DFT code, with a search for lower electronic states (12 atoms): 38 s on 8 vCPUs (AMD EPYC).", "search for the step's paths with the learned potential PET-MAD and D3(BJ), 3 runs (76 atoms): 1,897 to 2,283 s each on 16 vCPUs (AMD EPYC).", "r²SCAN+rVV10 search for saddles and their ends in the DFT code, with the learned potential PET-MAD choosing the steps, 2 runs (76 atoms): 3,298 to 7,257 s each on 32 vCPUs (AMD EPYC, Intel Xeon).", "rev-vdW-DF2 single point of a molecule in the DFT code, with a search for lower electronic states (12 atoms): 25 s on 8 vCPUs (AMD EPYC).", "optB88-vdW single point of a molecule in the DFT code, with a search for lower electronic states (12 atoms): 23 s on 8 vCPUs (AMD EPYC).", "RPBE single point of a molecule in the DFT code, with a search for lower electronic states (12 atoms): 14 s on 8 vCPUs (AMD EPYC).", "rev-vdW-DF2 single point, with a search for lower electronic states, 3 runs (64 to 76 atoms): 488 to 861 s each on 16 vCPUs (AMD EPYC, Intel Xeon).", "optB88-vdW single point, with a search for lower electronic states, 3 runs (64 to 76 atoms): 446 to 761 s each on 16 vCPUs (AMD EPYC, Intel Xeon).", "RPBE single point, with a search for lower electronic states, 3 runs (64 to 76 atoms): 423 to 1,069 s each on 16 vCPUs (AMD EPYC, Intel Xeon).", "rev-vdW-DF2 single points on 3 structures in the DFT code, with a search for lower electronic states, 2 runs (76 atoms): 1,074 to 2,506 s each on 16 vCPUs (AMD EPYC, Intel Xeon).", "optB88-vdW single points on 3 structures in the DFT code, with a search for lower electronic states, 2 runs (76 atoms): 1,365 to 4,581 s each on 16 vCPUs (AMD EPYC, Intel Xeon).", "RPBE single points on 3 structures in the DFT code, with a search for lower electronic states, 2 runs (76 atoms): 1,815 to 2,457 s each on 16 vCPUs (AMD EPYC, Intel Xeon).", "r²SCAN+rVV10 force constants by finite differences in the DFT code, 3 runs (76 atoms): 8,408 to 14,102 s each on 16 vCPUs (Intel Xeon).", "r²SCAN+rVV10 force constants by finite differences in the DFT code (12 atoms): 311 s on 8 vCPUs (AMD EPYC)."]}